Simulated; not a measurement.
{"formula": "Sm3CoGaS7", "space_group": "P6_3", "property": "Bader charges", "method": {"name": "r²SCAN, with Bader's analysis of the density", "program": "our DFT code", "known_error": "In our tests on ten compounds of lanthanides with 4f in the core, our DFT code's charge on the lanthanide was 0.03 to 0.08 e higher than VASP's, and no other element's differed by more."}, "notes": ["Sites are numbered by element in the order of the structure's list, and are given only where an element's atoms differ by 0.05 e or more.", "A Bader charge is not an oxidation state: in a salt it's usually smaller, and in an alloy it also counts how the atoms share the space.", "Our own script averages the atoms' charges, and gives any maximum of the density on a bond between two like atoms of a non-metal or metalloid to those atoms.", "The remaining notes are on the crystal's structure and ground state.", "Sm is calculated as trivalent, with its 4f electrons held in the core, so their moment and levels are left out. Its PAW file is pslibrary's, regenerated with an added f projector that was set by agreement with VASP.", "Sm's empty 4f level may really lie below the conduction band, and narrow the gap.", "r²SCAN can choose the wrong magnetic order, or give one to a crystal that really has none."], "caution": "The crystal's structure or ground state is in some doubt; see the notes after the results.", "values": {"mean_charges_e": {"Sm": 1.98, "Co": 0.94, "Ga": 1.32, "S": -1.17}, "charges_of_unlike_sites_e": {"S1": -1.16, "S2": -1.15, "S3": -1.2}, "mean_basin_volumes_Å3": {"Sm": 17.5, "Co": 10.7, "Ga": 11.6, "S": 25.8}}, "structure": {"cell": {"a": 9.769, "c": 6.184}, "sites": [["Sm", "6c", 0.1559, 0.3766, 0], ["Co", "2a", 0, 0, 0.1802], ["Ga", "2b", "1/3", "2/3", 0.5755], ["S", "2b", "1/3", "2/3", 0.2127], ["S", "6c", 0.0902, 0.5679, 0.7269], ["S", "6c", 0.0996, 0.2324, 0.4142]], "relaxed_in": "r²SCAN", "starting_structure": "a calculated one from the Materials Project"}, "ground_state": {"method": "r²SCAN", "program": "our DFT code", "energy_above_hull_meV_per_atom": 16, "magnetic_order_without_4f_moments": "antiferromagnetic", "kind_of_order_is_decided_in_this_method": false}, "notes_on_the_results": {"notes": ["The remaining notes are on the crystal's structure and ground state.", "In its magnetic order, a distortion shifts atoms by up to 0.02 Å, which is averaged out in the structure that is given.", "Without a U, the gap in r²SCAN of a compound with moments on an open d shell can be several times too narrow."]}, "run_times": {"this_property": ["Our DFT code, r²SCAN single point with Bader charges, with its SCF unconverged (48 atoms, 48 k-points, spin-polarised): 27 min on 16 vCPUs (AMD EPYC).", "Our DFT code, r²SCAN single point with Bader charges (48 atoms, 48 k-points, spin-polarised): 25 min on 32 vCPUs (Intel Xeon).", "Together these used 20 vCPU-hours."]}}